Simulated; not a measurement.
{"material": "amorphous Hf₅₇Ti₄₃ oxide", "family": "amorphous high-κ oxides", "design": {"base": "Hf", "second": "Ti", "second_percent": 43, "third": null, "third_percent": 0, "fourth": null, "fourth_percent": 0, "nitrogen": 0}, "nominal_atomic_percent": {"Hf": 19.0, "O": 66.67, "Ti": 14.33}, "method": "One cell of this glass, which learned potentials quenched from the melt and DFT then relaxed. One cell's values scatter about the glass's. Springs kept the hot anions from pairing. So fast a quench leaves more disorder than a real glass has, and the composition may really crystallise or unmix. VASP then calculated the cells in r²SCAN+rVV10 at one k-point, without spin. A cell counts as relaxed if no force is over 0.15 eV/Å. A learned potential proposes how the ions follow a strain or a field, and directions in which it slides are pinned. That can leave one cell's modulus a fifth too high. The moduli are Voigt's averages, an upper bound. Neighbours are counted within 1.32 times the cation's usual distance to its three nearest anions, and their means are over the cations. The mean bond length averages each kind of bond's median. The formation energy is from the elements' crystals and molecules, whose runs had their own cutoff and k-meshes, with no correction. The electrons' responses are plain r²SCAN's. The spectrum is of independent electrons on a finer mesh, with the empty bands raised by HSE06's shift. Tauc's line is fitted where α is 30,000 to 200,000 per cm, and no gap is given where it ends well below the cells' lowest transitions. The index is at 633 nm, from ε∞ in a finite field, with that spectrum's dispersion.", "check_against_measurements": {"summary": "Against measurements on dense films and bulk glasses of oxides and oxynitrides, this method's mean error, and its root-mean-square error in a change, were: density 1% low and 5% (45 cases); Young's modulus 18% low and 21% (29 cases); index 1% high and 3% (34 cases); dielectric constant κ 3% low and 37% (76 cases); Tauc gap 13% low and 23% (31 cases, and 1 with no value). Over amorphous materials of all sorts, they were 1% high and 2% for 50 bond lengths, and 1% high and 13% for 53 coordination numbers. No formation energy or thermal conductivity was compared.", "properties": {"density": {"bar": "met", "least_change_taken_as_resolved": "12%"}, "Young's modulus": {"bar": "missed, with an error in a change of 21% (23% among films), against a bar of 11% and 64% for predicting no change", "least_change_taken_as_resolved": "26%"}, "refractive index": {"bar": "missed, with an error in a change of 4.1% among films, against a bar of 3.5% and 19% for predicting no change", "least_change_taken_as_resolved": "7%"}, "dielectric constant κ": {"bar": "missed, with an error in a change of 37% (45% among films), against a bar of 15% and 90% for predicting no change", "least_change_taken_as_resolved": "57%"}, "Tauc gap": {"bar": "missed, with an error in a change of 23%, against a bar of 9% and 39% for predicting no change", "least_change_taken_as_resolved": "26%"}, "mean bond length": {"bar": "missed, with an error in a change of 2.7% among films, against a bar of 2% and 22% for predicting no change", "least_change_taken_as_resolved": "4%"}, "mean coordination number": {"bar": "missed, with an error in a change of 13% (15% among films), against a bar of 10% and 69% for predicting no change", "least_change_taken_as_resolved": "17%"}}}, "atoms_in_the_cell": {"Hf": 19, "O": 68, "Ti": 15}, "density_g_per_cm3": 7.095, "youngs_modulus_gpa": 139.734, "mean_coordination": 5.971, "mean_bond_length_angstrom": 2.029, "formation_energy_ev_per_atom": -3.545, "bulk_modulus_gpa": 118.186, "shear_modulus_gpa": 53.622, "failures": [], "structure_from_the_learned_potential": {"cubic_cell_side_angstrom": 10.674, "positions_angstrom": {"Hf": [[8.362, 10.132, 8.563], [5.398, 6.825, 5.997], [0.251, 10.33, 10.485], [2.327, 7.202, 5.262], [9.005, 4.664, 8.626], [4.948, 9.994, 6.249], [8.591, 5.399, 1.423], [5.749, 0.509, 9.929], [5.323, 3.984, 1.298], [7.856, 8.175, 4.307], [6.859, 4.515, 4.074], [3.582, 1.997, 7.614], [2.554, 10.025, 3.05], [7.869, 1.713, 1.307], [5.027, 1.324, 3.788], [8.137, 1.164, 4.674], [10.388, 1.719, 7.242], [7.311, 8.54, 0.597], [7.053, 2.3, 7.441]], "O": [[3.991, 1.671, 9.551], [5.964, 2.192, 0.522], [1.231, 7.621, 6.936], [5.343, 6.246, 7.856], [4.157, 7.05, 4.248], [7.417, 3.014, 5.279], [7.045, 6.397, 4.873], [8.361, 0.728, 6.826], [3.249, 8.302, 2.09], [5.088, 4.949, 10.313], [0.097, 3.804, 4.56], [9.773, 1.436, 0.48], [8.811, 7.859, 2.379], [7.045, 4.034, 8.679], [10.556, 5.996, 1.439], [0.22, 3.502, 8.678], [2.594, 5.173, 5.861], [8.37, 6.2, 7.563], [1.506, 9.555, 9.055], [1.845, 9.153, 4.906], [10.159, 1.439, 5.185], [3.871, 2.233, 5.368], [1.803, 10.537, 1.151], [5.251, 7.735, 0.592], [0.016, 5.318, 6.556], [7.518, 1.336, 9.238], [0.554, 8.241, 0.635], [0.526, 10.432, 6.605], [7.404, 3.704, 1.931], [9.289, 8.762, 7.536], [0.429, 9.349, 3.03], [2.595, 7.146, 10.044], [8.952, 9.917, 4.495], [0.653, 3.124, 1.776], [1.474, 1.639, 10.175], [3.688, 5.502, 1.903], [3.433, 3.009, 1.053], [6.212, 0.679, 5.353], [8.826, 5.218, 3.54], [6.185, 5.707, 2.361], [6.992, 10.569, 0.893], [9.49, 7.277, 5.252], [3.824, 0.794, 2.235], [6.435, 8.634, 5.829], [0.914, 6.613, 3.823], [10.52, 6.278, 9.011], [1.468, 4.69, 0.028], [3.108, 4.111, 8.277], [4.054, 10.123, 10.552], [5.214, 4.877, 5.305], [6.67, 9.302, 9.392], [3.816, 8.206, 6.544], [8.942, 3.132, 7.31], [1.371, 0.877, 3.819], [5.203, 3.127, 7.379], [5.092, 3.376, 3.36], [1.641, 2.536, 6.844], [6.877, 1.193, 3.039], [10.119, 0.546, 8.797], [6.37, 8.325, 2.806], [5.538, 0.606, 7.79], [9.079, 9.416, 10.394], [9.238, 1.89, 2.978], [2.377, 3.704, 3.5], [9.224, 4.08, 10.639], [4.148, 10.224, 4.395], [7.87, 6.65, 0.134], [3.167, 0.052, 7.093]], "Ti": [[0.289, 2.417, 3.496], [0.189, 2.922, 10.643], [0.191, 10.303, 4.753], [4.964, 7.133, 2.502], [3.585, 8.371, 0.269], [9.852, 7.133, 7.18], [1.862, 9.37, 7.34], [10.642, 7.745, 2.296], [0.916, 6.468, 10.431], [3.655, 3.922, 4.763], [3.044, 1.163, 0.455], [2.349, 4.301, 1.695], [10.276, 5.543, 4.685], [5.208, 4.66, 8.59], [1.56, 4.295, 7.386]]}}, "structure_relaxed_by_dft": {"cubic_cell_side_angstrom": 10.674, "positions_angstrom": {"Hf": [[8.369, 10.146, 8.56], [5.408, 6.827, 5.994], [0.242, 10.339, 10.494], [2.329, 7.194, 5.268], [9.0, 4.663, 8.631], [4.95, 9.994, 6.247], [8.575, 5.398, 1.427], [5.748, 0.517, 9.922], [5.319, 3.978, 1.307], [7.865, 8.159, 4.317], [6.865, 4.509, 4.07], [3.584, 1.997, 7.609], [2.555, 10.02, 3.049], [7.865, 1.716, 1.303], [5.025, 1.328, 3.794], [8.133, 1.155, 4.666], [10.38, 1.713, 7.232], [7.312, 8.544, 0.578], [7.051, 2.309, 7.424]], "O": [[3.979, 1.661, 9.549], [5.964, 2.195, 0.515], [1.238, 7.629, 6.941], [5.348, 6.247, 7.855], [4.154, 7.052, 4.247], [7.414, 3.011, 5.286], [7.06, 6.385, 4.872], [8.366, 0.736, 6.823], [3.266, 8.313, 2.076], [5.077, 4.947, 10.317], [0.124, 3.805, 4.57], [9.773, 1.426, 0.485], [8.809, 7.854, 2.387], [7.046, 4.041, 8.67], [10.54, 6.001, 1.433], [0.215, 3.512, 8.691], [2.593, 5.169, 5.854], [8.373, 6.199, 7.553], [1.501, 9.567, 9.065], [1.846, 9.139, 4.885], [10.154, 1.441, 5.179], [3.869, 2.239, 5.382], [1.793, 10.554, 1.163], [5.26, 7.724, 0.589], [0.025, 5.318, 6.557], [7.516, 1.336, 9.234], [0.562, 8.242, 0.642], [0.532, 10.432, 6.597], [7.393, 3.701, 1.945], [9.268, 8.765, 7.508], [0.425, 9.346, 3.033], [2.593, 7.144, 10.036], [8.948, 9.912, 4.498], [0.643, 3.132, 1.786], [1.468, 1.65, 10.182], [3.682, 5.508, 1.918], [3.425, 3.021, 1.045], [6.209, 0.687, 5.364], [8.834, 5.202, 3.536], [6.189, 5.703, 2.359], [7.008, 10.57, 0.892], [9.505, 7.272, 5.251], [3.824, 0.8, 2.235], [6.442, 8.636, 5.813], [0.926, 6.598, 3.818], [10.517, 6.282, 9.005], [1.455, 4.691, 0.035], [3.106, 4.109, 8.273], [4.05, 10.122, 10.559], [5.216, 4.882, 5.295], [6.664, 9.315, 9.391], [3.828, 8.194, 6.534], [8.947, 3.136, 7.315], [1.369, 0.87, 3.821], [5.201, 3.137, 7.379], [5.095, 3.369, 3.357], [1.633, 2.527, 6.863], [6.872, 1.195, 3.035], [10.123, 0.551, 8.797], [6.369, 8.321, 2.812], [5.533, 0.622, 7.79], [9.083, 9.406, 10.387], [9.234, 1.896, 2.975], [2.39, 3.681, 3.492], [9.203, 4.066, 10.649], [4.142, 10.232, 4.402], [7.879, 6.654, 0.126], [3.17, 0.045, 7.101]], "Ti": [[0.283, 2.411, 3.502], [0.186, 2.926, 10.648], [0.189, 10.294, 4.747], [4.966, 7.142, 2.506], [3.603, 8.368, 0.256], [9.856, 7.138, 7.183], [1.865, 9.376, 7.352], [10.64, 7.732, 2.297], [0.918, 6.474, 10.428], [3.656, 3.93, 4.767], [3.043, 1.17, 0.463], [2.346, 4.308, 1.704], [10.283, 5.533, 4.686], [5.216, 4.662, 8.594], [1.547, 4.287, 7.413]]}}, "run_times": ["melt and quench on the learned potential PET-MAD-S 1.6 (with VASP's single points, to correct its pressure), 4 runs (99 atoms): 7,879 to 8,243 s each on 4 vCPUs (AMD EPYC).", "r²SCAN+rVV10 relaxation in VASP, 6 runs (99 to 102 atoms): 317 to 4,921 s each on 16 vCPUs (AMD EPYC, Intel Xeon).", "r²SCAN response to a field in VASP, 4 runs (99 to 102 atoms): 1,523 to 2,436 s each on 16 vCPUs (AMD EPYC).", "r²SCAN+rVV10 force constants in VASP, 4 runs (99 to 102 atoms): 743 to 2,047 s each on 16 vCPUs (AMD EPYC).", "r²SCAN+rVV10 elastic constants in VASP, 6 runs (99 to 102 atoms): 1,845 to 4,396 s each on 16 vCPUs (AMD EPYC, Intel Xeon).", "HSE06 levels in VASP, 4 runs (99 to 102 atoms): 198 to 542 s each on 16 vCPUs (AMD EPYC, Intel Xeon).", "r²SCAN optical spectrum in VASP, 4 runs (99 to 102 atoms): 709 to 1,212 s each on 16 vCPUs (AMD EPYC).", "melt and quench on the learned potential PET-MAD-S 1.6, 2 runs (102 atoms): 4,275 to 4,494 s each on 4 vCPUs (Intel Xeon)."]}